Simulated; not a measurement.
{"formula": "LiNbSeS", "space_group": "P-3m1", "property": "relaxed structure and formation energy", "method": {"name": "r²SCAN", "program": "dft", "known_error": "On compounds other than oxides and halides in our tests, it missed measured formation enthalpies by 0.06 eV per atom and volumes by 1.6% on average. Its competing phases and elements may have used any of our builds. Put on one zero, their energies agreed within 0.13 meV per atom in nine of ten, but about one magnetic run in fifty ended in another state."}, "notes": ["A learned potential took the relaxation's first steps, and DFT finished it. No distortion of lower symmetry was looked for, except any that an order of spins or orbitals brings, so the crystal may be unstable against one.", "The hull is built from a list of measured and predicted phases of these elements, in the same method. Most of those were relaxed by a learned potential and then loosely by DFT, which in a few left the potential's cell as it was.", "In our tests the cohesive energies of 22 transition metals missed by 0.4 eV per atom on average, and a compound carries its elements' errors in proportion.", "A label such as Li1 counts that element's sites, in the structure's order.", "The formation energy is relative to bcc Li, bcc Nb, trigonal Se and orthorhombic S₈.", "Our list of phases has no other structure of this formula, so none was compared."], "structure": {"cell": {"a": 3.444, "c": 13.25}, "sites": [["Li", "1a", 0, 0, 0], ["Li", "1b", 0, 0, 0.5], ["Nb", "2c", 0, 0, 0.2397], ["Se", "2d", "1/3", "2/3", 0.3674], ["S", "2d", "1/3", "2/3", 0.1235]], "relaxed_in": "r²SCAN", "before_relaxation": {"source": "a calculated one from the Open Quantum Materials Database", "space_group": "P-3m1", "cell": {"a": 3.445, "c": 13.273}, "sites": [["Li", "1a", 0, 0, 0], ["Li", "1b", 0, 0, 0.5], ["Nb", "2c", 0, 0, 0.2392], ["Se", "2d", "1/3", "2/3", 0.3676], ["S", "2d", "1/3", "2/3", 0.1227]]}}, "values": {"formation_energy_eV_per_atom": -1.364, "energy_above_hull_meV_per_atom": 10, "cohesive_energy_eV_per_atom": 4.74, "band_gap_eV": 0.72, "gap_is_direct": false, "least_direct_gap_eV": 1.54, "density_g_per_cm3": 5.14, "volume_Å3_per_atom": 17.02, "magnetic_order": "none", "dimensions_of_bonding": 3, "is_polar": false, "nearest_neighbours_Å": {"Nb–S": 2.52, "Li–S": 2.58, "Nb–Se": 2.61, "Li–Se": 2.65}, "neighbours": {"Li1": "6 S at 2.58 Å [LiS₆ octahedron, angles 84 to 96°]", "Li2": "6 Se at 2.65 Å [LiSe₆ octahedron, angles 81 to 99°]", "Nb": "3 S at 2.52 Å, 3 Se at 2.61 Å, 2 Li at 3.18 and 3.45 Å and 6 Nb at 3.44 Å [NbS₃Se₃ trigonal prism]", "Se": "3 Nb at 2.61 Å and 3 Li at 2.65 Å", "S": "3 Nb at 2.52 Å and 3 Li at 2.58 Å"}, "shortest_distances_of_other_pairs_Å": {"Li–Li": 3.44}, "lowest_mixture_of_other_formulas": [{"formula": "LiNbS2", "space_group": "P6_3/mmc", "share_of_atoms": 0.5, "formation_energy_eV_per_atom": -1.504, "structure_is_from": "the Materials Project"}, {"formula": "LiNbSe2", "space_group": "P6_3/mmc", "share_of_atoms": 0.5, "formation_energy_eV_per_atom": -1.243, "structure_is_from": "the Materials Project"}], "energy_above_that_mixture_meV_per_atom": 10}, "notes_on_the_results": {"notes": ["Through its 6 S, Li1 shares faces with 2 Nb, edges with 6 Li, and corners with 12 Nb. Through its 6 Se, Li2 shares faces with 2 Nb, edges with 6 Li, and corners with 12 Nb. Through its 3 Se and 3 S, Nb shares faces with 2 Li, edges with 6 Nb, and corners with 12 Li.", "No moments survive from a start with parallel spins.", "The band gap is indirect, from Γ to a point near k = (0.18, 0.18, 0). The least direct gap lies at H. Here k is in the reciprocal axes of the conventional cell.", "At its size, the gap in r²SCAN is typically 20 to 40% too narrow, by our tests, and can be under half the real one."]}, "run_times": {"relaxation_and_ground_state": ["The learned potential PET-MAD, first guess at the structure, which DFT may not use (8 atoms): 15 s on 4 vCPUs (Intel Xeon).", "r²SCAN single point, 3 runs (8 atoms): from 10 s (363 k-points) to 15 s (576 k-points) on 4 vCPUs (Intel Xeon), summing to 38 s.", "r²SCAN relaxation (8 atoms, 225 k-points, 6 steps): 17 s on 4 vCPUs (Intel Xeon).", "r²SCAN single point with band energies, 2 runs (8 atoms, 225 k-points): 13 s (bands at 116 k-points) and 16 s (bands at 21 k-points) on 4 vCPUs (Intel Xeon).", "Together these used 6.6 vCPU-minutes."]}}